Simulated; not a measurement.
{"formula": "Ac2GeAt2", "space_group": "R-3m", "property": "effective masses", "method": {"name": "r²SCAN+rVV10 without spin–orbit coupling or phonons, as the bare bands' conductivity masses, averaged over each edge's carriers at 300 K", "program": "The DFT code and BoltzTraP2 26.3.1", "known_error": "Without spin–orbit coupling, masses in compounds of Tl, Pb, Bi, Po or At can be far off, and in our tests on two lead chalcogenides were about four times the measured ones or more."}, "notes": ["A carrier's mass is the harmonic mean over directions.", "The distance to the next band is the least at one k-point, among the states within 0.1 eV of the edge.", "Spin–orbit coupling on its heavy atoms can change the masses markedly.", "Values are capped at 50 mₑ. A heavier mass is only rough, and the interpolation's noise can make it far too light.", "Coordinates of k are in the reciprocal axes of the conventional cell.", "The remaining notes are on the crystal's structure and ground state.", "Nearly all the compounds of At from which the hull is built are copies of like elements' compounds, so a missing competing phase is likelier than usual.", "Spin–orbit coupling, left out unless a result names it, is strong in At. In our r²SCAN tests it raised four astatides' formation energies by 0.2 eV per At atom, lowered KAtF₄'s by as much, and narrowed the astatides' gaps by up to 0.9 eV.", "With spin–orbit coupling a gap in r²SCAN+rVV10 is usually too narrow, so it needn't be nearer the real one than the gap without."], "caution": "The crystal's structure or ground state is in some doubt; see the notes after the results.", "values": {"electron_mass_mₑ": 0.47, "electron_masses_by_direction_mₑ": {"in the ab plane": 0.32, "along c": "over 50"}, "electron_density_of_states_mass_mₑ": 2.8, "effective_density_of_conduction_states_at_300_K_per_cm3": 1.2e+20, "conduction_bottom_at": "zone-boundary point k = (0, 0.5, 1)", "distance_to_the_next_conduction_band_eV": 1.91, "hole_mass_mₑ": 0.87, "hole_masses_by_direction_mₑ": {"in the ab plane": 0.6, "along c": 12}, "hole_density_of_states_mass_mₑ": 3.9, "effective_density_of_valence_states_at_300_K_per_cm3": 1.9e+20, "valence_top_at": "zone-boundary point k = (0.5, 0, 0.5)", "distance_to_the_next_valence_band_eV": 0.0}, "structure": {"cell": {"a": 4.665, "c": 33.914}, "sites": [["Ac", "6c", 0, 0, 0.3841], ["Ge", "3a", 0, 0, 0], ["At", "6c", 0, 0, 0.2162]], "relaxed_in": "r²SCAN+rVV10", "starting_structure": "a guess, made by putting other elements into another crystal's structure, with its cell estimated from like compounds, by learned potentials and a fit to DFT's volumes"}, "ground_state": {"method": "r²SCAN+rVV10", "program": "dft", "energy_above_hull_meV_per_atom": 0, "magnetic_order": "none"}, "notes_on_the_results": {"notes": ["The conduction band comes within 0.02 eV of its bottom at the zone-boundary point k = (0.5, 0, 0.5) too.", "Electrons, whose edge lies at the zone-boundary point k = (0, 0.5, 1): 0.32 mₑ in the ab plane and 590 along c, with a harmonic mean of 0.47. Their band comes within 0.02 eV of that edge at the zone-boundary point k = (0.5, 0, 0.5), where the gap counts as direct. Their density-of-states mass, with all bands and valleys, is 2.81 mₑ. At the edge's own wavevector, the next band lies 2.25 eV higher. Among the states within 0.1 eV of the edge, that vertical distance falls to about 1.91 eV.", "The remaining notes are on the crystal's structure and ground state.", "At its size, the gap in r²SCAN+rVV10 is typically 20 to 40% too narrow, by our tests, and can be under half the real one."]}, "run_times": {"this_property": ["r²SCAN+rVV10 single point with band energies (5 atoms, 121 k-points, bands at 42 k-points): 39 s on 4 vCPUs (Intel Xeon).", "r²SCAN+rVV10 single point with band energies, 5 runs (5 atoms, 121 k-points): from 11 s (bands at 256 k-points) to 33 s (bands at 222 k-points) on 16 vCPUs, summing to 97 s.", "BoltzTraP2, band interpolation and Boltzmann transport (5 atoms, 3 bands, 749 irreducible k-points): 26 s on 4 vCPUs (AMD EPYC).", "Together these used 30 vCPU-minutes."]}}